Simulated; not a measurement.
{"formula": "RaV2O5", "space_group": "Pmmn", "property": "magnetic ground state among collinear orders", "method": {"name": "r²SCAN+U (U = 1 eV on V)", "program": "dft", "known_error": "On oxides and halides with a U in our tests, it told rightly whether a magnet has a net moment or is an antiferromagnet in 158 of 184, missed measured ordered moments by 0.3 μB on average, and gave an order to 10 of 11 that really have none."}, "notes": ["The moments are spins alone, and a site's is that within a sphere whose radius is about 0.4 of its atom's shortest bond.", "A label such as O3 counts that element's sites, in the structure's order.", "The values with spin–orbit coupling rest on a further run, with no atom moved and the spins started along c. All the others leave it out.", "Nearly all the compounds of Ra from which the hull is built are copies of like elements' compounds, so a missing competing phase is likelier than usual.", "A U can give moments to a compound with one d electron that really has none, as it does the metal SrVO₃, and VO₂, whose ions really pair."], "caution": "Some of these results are doubtful; see the notes after them.", "structure": {"origin_choice": 2, "cell": {"a": 3.918, "b": 10.609, "c": 5.807}, "sites": [["Ra", "2a", 0.25, 0.25, 0.1034], ["V", "4e", 0.25, 0.5942, 0.406], ["O", "2b", 0.25, 0.75, 0.5647], ["O", "4e", 0.25, 0.0742, 0.5177], ["O", "4e", 0.25, 0.6032, 0.122]], "relaxed_in": "r²SCAN+U (U = 1 eV on V)", "starting_structure": "a guess, made by putting other elements into another crystal's structure, with its cell estimated from like compounds, by learned potentials and a fit to DFT's volumes"}, "values": {"magnetic_order": "antiferromagnetic", "kind_of_order_is_decided_in_this_method": true, "net_moment_μB_per_formula_unit": 0.0, "site_moments_μB": {"V": [0.71, -0.71], "O3": [0.08, -0.08]}, "with_spin_orbit": {"sizes_of_spin_moments_μB": {"V": 0.71}}, "without_it_on_the_same_k_points": {"sizes_of_spin_moments_μB": {"V": 0.71}}, "list_of_orders": [{"order": "the ground state's order (spins opposed in none of the V–V pairs at 3.00 Å, all at 3.27 Å, none at 3.93 Å, none at 5.51 Å and all at 7.23 Å)", "energy_meV_per_magnetic_atom": -4.1}, {"order": "spins opposed in none of the V–V pairs at 3.00 Å, all at 3.27 Å, none at 3.93 Å, all at 5.51 Å and all at 7.23 Å", "energy_meV_per_magnetic_atom": -4.0}, {"order": "parallel spins", "energy_meV_per_magnetic_atom": 0}, {"order": "spins opposed in none of the V–V pairs at 3.00 Å, none at 3.27 Å, none at 3.93 Å, all at 5.51 Å and none at 7.23 Å", "energy_meV_per_magnetic_atom": 0.3}, {"order": "spins opposed in half of the V–V pairs at 3.00 Å, all at 3.27 Å, all at 3.93 Å, half at 5.51 Å and all at 7.23 Å", "energy_meV_per_magnetic_atom": 7.6}]}, "ground_state": {"method": "r²SCAN+U", "program": "dft", "energy_above_hull_meV_per_atom": 48}, "notes_on_the_results": {"notes": ["By their coarse meshes of k-points, the list's energies can be several meV off.", "Spins are parallel out to 3.00 Å, and opposed in all of the V–V pairs at 3.31 Å and in none at 3.92 Å. The spins form (010) layers 2.0 to 3.3 Å apart, two up and two down. The pairs that O bridges at over 140° are V–O–V at 3.92 Å (152°), all parallel.", "This is the lowest state found from 18 collinear starts. The list's distances and energies, per V, are from rougher runs with fewer k-points, on the structure relaxed from parallel spins. With the two compared states relaxed and with the full k-points, this state lies 5.3 meV per V below parallel spins. The list leaves out further states, from +5.6 up.", "The electrons with a U may settle in several states, and this is the lowest that a search found in this cell."]}}